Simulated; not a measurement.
{"formula": "Cd4BeTe5", "space_group": "I-4", "property": "Raman spectrum", "method": {"name": "harmonic modes at Γ, from force constants by displacements in r²SCAN+rVV10, and Born charges and Raman tensors by perturbation theory in r²SCAN, with Placzek's formula for a powder's areas at 532 nm and 300 K, off resonance", "program": "The DFT code, with our own scripts for the modes, their symmetries and their areas", "known_error": "In our tests on 40 insulators, half of 110 measured Raman lines were met within 1.4%, and nine in ten within 7%; the line of largest area was the one that is measured strongest in 8 of 10 crystals (whose spectra we took from memory), and no efficiency was set against a measured one."}, "notes": ["Strongest means of largest area. Widths aren't calculated, and a narrow line may stand taller.", "Only a few kinds of bond are examined in naming a mode's motion, so it may also stretch others.", "Stability away from Γ wasn't calculated.", "The values leave out spin–orbit coupling.", "The remaining notes are on the crystal's structure and ground state.", "The gap in r²SCAN+rVV10 is typically 20 to 30% too narrow, by our tests.", "With spin–orbit coupling a gap in r²SCAN+rVV10 is usually too narrow, so it needn't be nearer the real one than the gap without."], "caution": "Some of these results are doubtful; see the notes after them.", "values": {"lines_allowed_by_symmetry": 20, "strongest_line_cm-1": 64, "strongest_line_percent_of_area": 34, "strongest_line_efficiency_1e-9_per_cm_per_sr": 1300, "total_efficiency_1e-9_per_cm_per_sr": 3800, "lines": [{"frequency_cm-1": 44, "symmetry": "A", "area_percent_of_strongest": null, "kinetic_energy_and_motion": "Cd 60%, Te 40%"}, {"frequency_cm-1": 45, "symmetry": "B", "area_percent_of_strongest": null, "kinetic_energy_and_motion": "Cd 63%, Te 37%"}, {"frequency_cm-1": 46, "symmetry": "E", "area_percent_of_strongest": null, "kinetic_energy_and_motion": "Cd 60%, Te 39%"}, {"frequency_cm-1": 50, "symmetry": "A", "area_percent_of_strongest": 6, "kinetic_energy_and_motion": "Cd 63%, Te 37%"}, {"frequency_cm-1": 64, "symmetry": "E", "area_percent_of_strongest": 100, "kinetic_energy_and_motion": "Cd 54%, Te 44%"}, {"frequency_cm-1": 69, "symmetry": "B", "area_percent_of_strongest": 27, "kinetic_energy_and_motion": "Cd 50%, Te 48%"}, {"frequency_cm-1": 112, "symmetry": "A", "area_percent_of_strongest": 29, "kinetic_energy_and_motion": "Cd 75%, Te 25%"}, {"frequency_cm-1": 115, "symmetry": "E", "area_percent_of_strongest": 7, "kinetic_energy_and_motion": "Te 86%"}, {"frequency_cm-1": 123, "symmetry": "B", "area_percent_of_strongest": 17, "kinetic_energy_and_motion": "Te 88%; bends BeTe₄ groups"}, {"frequency_cm-1": 135, "symmetry": "B", "area_percent_of_strongest": 3, "kinetic_energy_and_motion": "Cd 55%, Te 44%; stretches Cd–Te"}, {"frequency_cm-1": 138, "symmetry": "E", "area_percent_of_strongest": 5, "kinetic_energy_and_motion": "Te 50%, Cd 49%; stretches Cd–Te"}, {"frequency_cm-1": 142, "symmetry": "A", "area_percent_of_strongest": 36, "kinetic_energy_and_motion": "Te 68%, Cd 32%; stretches Cd–Te"}, {"frequency_cm-1": 146, "symmetry": "A", "area_percent_of_strongest": 13, "kinetic_energy_and_motion": "Te 64%, Cd 36%; stretches Cd–Te"}, {"frequency_cm-1": 146, "symmetry": "B", "area_percent_of_strongest": "<1", "kinetic_energy_and_motion": "Te 59%, Cd 41%; stretches Cd–Te"}, {"frequency_cm-1": 148, "symmetry": "E", "area_percent_of_strongest": 2, "kinetic_energy_and_motion": "Te 55%, Cd 45%; stretches Cd–Te"}, {"frequency_cm-1": 156, "symmetry": "B", "area_percent_of_strongest": "<1", "kinetic_energy_and_motion": "Te 62%, Cd 38%; stretches Cd–Te"}, {"frequency_cm-1": 158, "symmetry": "E", "area_percent_of_strongest": 9, "kinetic_energy_and_motion": "Te 63%, Cd 37%; stretches Cd–Te"}, {"frequency_cm-1": 160, "symmetry": "A", "area_percent_of_strongest": 2, "kinetic_energy_and_motion": "Te 66%, Cd 34%; bends BeTe₄ groups"}, {"frequency_cm-1": 407, "symmetry": "B", "area_percent_of_strongest": 14, "kinetic_energy_and_motion": "Be 96%; stretches Be–Te antisymmetrically"}, {"frequency_cm-1": 414, "symmetry": "E", "area_percent_of_strongest": 24, "kinetic_energy_and_motion": "Be 96%; stretches Be–Te antisymmetrically"}], "optical_modes_by_where_symmetry_allows_them": {"Raman": "6A", "Raman and infrared": "7B + 7E"}, "mean_electronic_permittivity": 7.47}, "structure": {"cell": {"a": 9.977, "c": 6.362}, "sites": [["Cd", "8g", 0.1027, 0.2914, 0.4993], ["Be", "2a", 0, 0, 0], ["Te", "2c", 0, 0.5, 0.25], ["Te", "8g", 0.0872, 0.817, 0.7801]], "relaxed_in": "r²SCAN+rVV10", "starting_structure": "a calculated one, made by putting other elements into a structure from the Materials Project or the Crystallography Open Database and relaxing it with the learned potential PET-OMat"}, "ground_state": {"method": "r²SCAN+rVV10", "program": "dft", "energy_above_hull_meV_per_atom": 11, "magnetic_order": "none"}, "notes_on_the_results": {"notes": ["Its lines under 50 cm⁻¹ aren't counted among the strongest, in the shares or in the efficiencies. They lie close to the laser's own line, and their areas go nearly as the inverse square of an unsure frequency. As calculated, and in percent of the strongest line above 50 cm⁻¹, those areas are 1 at 44, under 1 at 45 and 27 at 46 cm⁻¹.", "For the three strongest lines above 50 cm⁻¹, the sites with at least 15% of the kinetic energy are: Cd (54%) and Te2 (43%) in the E line at 64 cm⁻¹; Te2 (68%) and Cd (32%) in the A line at 142 cm⁻¹; Cd (75%) and Te2 (25%) in the A line at 112 cm⁻¹. An element's sites are numbered in the structure's order.", "With a least direct gap of only 1.59 eV in r²SCAN+rVV10, the Raman strengths are rough, and in our test a gap of 1.2 eV gave ZnO the wrong strongest line. They grow fast as a gap narrows, so any error in the gap shows in them, and a laser of 2.33 eV that is near the real gap, or above it, gives other strengths, by resonance.", "Polar modes are given at their transverse frequencies, with only the Raman area that is scattered within about 15 cm⁻¹ of those. Their longitudinal and oblique waves scatter at other frequencies, up to 423 cm⁻¹, and are left out of the lines, the total and the shares."]}, "run_times": {"this_property": ["r²SCAN+rVV10 finite-difference Γ-point phonons with their ground state (10 atoms, 45 k-points): 2.9 min on 4 vCPUs (AMD EPYC 9R45).", "r²SCAN DFPT permittivity and Born charges with their ground state (10 atoms, 45 k-points, 6×6×6 k-mesh for the density and further k-points of its own for the field's response): 5.7 min on 4 vCPUs (Intel Xeon 6975P-C).", "r²SCAN DFPT Raman tensors and χ⁽²⁾ with their ground state (10 atoms, 4×4×4 k-mesh, 8×8×8 k-mesh for the density and further k-points of its own for the field's response): 12 min on 16 vCPUs (AMD EPYC).", "Together these used 3.7 vCPU-hours."]}}